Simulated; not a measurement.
{"series": "Responses to fields and strains: Fluorite oxides with 2 La on cation sites, 1 Si on cation sites and 1 anion vacancy, in a cell of 32 formula units, stress-free", "what_changes": "the host", "about": "These values are gathered from the members' own records, and the series may have further members that aren't given here. A pair of members is compared in the methods that have both. The methods disagree on it if two put it in opposite orders, each by more than any stated margin, and it's otherwise too close to tell if one is within that margin. Signs are counted likewise. A percentage is null where the mean size is within the margin. Agreement between methods doesn't show that they're right.", "quantities": [{"quantity": "the polar phase's mean static permittivity", "methods_and_checks": ["DFT, for one domain at 0 K, from structures that the learned potential PET-MAD proposed. Each functional has its own relaxations. Against measurements, the static permittivity of stress-free cells in r²SCAN+rVV10 had errors of −31 to +145% (8 values) in HfO2 and its alloys and −11 to +27% (6 values) in ZrO2 and its alloys."], "members": [{"member": "Hf0.5Zr0.5O2", "r²SCAN+rVV10": 24.0, "r²SCAN": 25.0, "PBEsol": 25.7, "LDA": 24.4, "HSE06": 24.4}, {"member": "HfO2", "note": "Its own record lists a doubt. Of two searches for the stress-free polar phase, before any neutral vacancy was added, the less distorted cell was kept, which lay 11% of the way to another phase or variant. The other, at 39%, was 2 meV per formula unit lower in r²SCAN+rVV10.", "r²SCAN+rVV10": 22.3, "r²SCAN": 23.1, "PBEsol": 23.7, "LDA": 22.5, "HSE06": 22.5}, {"member": "ZrO2", "note": "In r²SCAN, LDA and HSE06 the polar cell lies 26 to 28% of the way from the pure phase to the tetragonal phase, so its piezoelectric constants can be far from an undistorted one's. In PBEsol and LDA the polar cell would deform if it were wholly free, so its permittivity is only that of a held cell.", "r²SCAN+rVV10": 30.9, "r²SCAN": 32.1, "LDA": 33.6, "HSE06": 29.4}]}, {"quantity": "the polar phase's e33, in C/m²", "methods_and_checks": ["DFT, for one domain at 0 K, from structures that the learned potential PET-MAD proposed. Each functional has its own relaxations. Signs are for an axis along the polarisation, as counted from the fluorite structure. This quantity wasn't checked against measurements in HfO2 or ZrO2."], "members": [{"member": "Hf0.5Zr0.5O2", "r²SCAN+rVV10": -1.11, "r²SCAN": -1.01, "PBEsol": -1.05, "LDA": -1.26, "HSE06": -1.04}, {"member": "HfO2", "note": "Its own record lists a doubt. Of two searches for the stress-free polar phase, before any neutral vacancy was added, the less distorted cell was kept, which lay 11% of the way to another phase or variant. The other, at 39%, was 2 meV per formula unit lower in r²SCAN+rVV10.", "r²SCAN+rVV10": -1.22, "r²SCAN": -1.15, "PBEsol": -1.15, "LDA": -1.27, "HSE06": -1.2}, {"member": "ZrO2", "note": "In r²SCAN, LDA and HSE06 the polar cell lies 26 to 28% of the way from the pure phase to the tetragonal phase, so its piezoelectric constants can be far from an undistorted one's. In PBEsol and LDA the polar cell would deform if it were wholly free.", "r²SCAN+rVV10": -1.49, "r²SCAN": -1.17, "HSE06": -1.03}], "agreement": {"margin": 0.015, "all methods": {"on_each_member's_sign": {"agree": 3, "disagree": 0}, "on_each_pair's_order": {"agree": 0, "disagree": 1, "too_close_to_tell": 2}}, "r²SCAN against r²SCAN+rVV10": {"on_each_member's_sign": {"agree": 3, "disagree": 0}, "on_each_pair's_order": {"agree": 3, "disagree": 0}, "mean_difference": 0.163, "mean_absolute_difference_as_percent_of_the_mean_size": 12.8, "mean_absolute_difference_in_changes_between_members_as_percent_of_their_mean_size": 65.8}, "HSE06 against r²SCAN+rVV10": {"on_each_member's_sign": {"agree": 3, "disagree": 0}, "on_each_pair's_order": {"agree": 1, "disagree": 1, "too_close_to_tell": 1}, "mean_difference": 0.183, "mean_absolute_difference_as_percent_of_the_mean_size": 14.4, "mean_absolute_difference_in_changes_between_members_as_percent_of_their_mean_size": 115.8}, "PBEsol against r²SCAN+rVV10": {"on_each_member's_sign": {"agree": 2, "disagree": 0}, "on_each_pair's_order": {"agree": 1, "disagree": 0}, "mean_difference": 0.065, "mean_absolute_difference_as_percent_of_the_mean_size": 5.6, "mean_absolute_difference_in_changes_between_members_as_percent_of_their_mean_size": 9.1}, "LDA against r²SCAN+rVV10": {"on_each_member's_sign": {"agree": 2, "disagree": 0}, "on_each_pair's_order": {"agree": 0, "disagree": 0, "too_close_to_tell": 1}, "mean_difference": -0.1, "mean_absolute_difference_as_percent_of_the_mean_size": 8.6, "mean_absolute_difference_in_changes_between_members_as_percent_of_their_mean_size": 90.9}}}, {"quantity": "the polar phase's d33 with its plane clamped, in pm/V", "methods_and_checks": ["DFT, for one domain at 0 K, from structures that the learned potential PET-MAD proposed. Each functional has its own relaxations. Signs are for an axis along the polarisation, as counted from the fluorite structure. This quantity wasn't checked against measurements in HfO2 or ZrO2."], "members": [{"member": "Hf0.5Zr0.5O2", "r²SCAN+rVV10": -3.29, "r²SCAN": -3.08, "PBEsol": -3.27, "LDA": -3.71, "HSE06": -3.2}, {"member": "HfO2", "note": "Its own record lists a doubt. Of two searches for the stress-free polar phase, before any neutral vacancy was added, the less distorted cell was kept, which lay 11% of the way to another phase or variant. The other, at 39%, was 2 meV per formula unit lower in r²SCAN+rVV10.", "r²SCAN+rVV10": -3.29, "r²SCAN": -3.12, "PBEsol": -3.22, "LDA": -3.41, "HSE06": -3.2}, {"member": "ZrO2", "note": "In r²SCAN, LDA and HSE06 the polar cell lies 26 to 28% of the way from the pure phase to the tetragonal phase, so its piezoelectric constants can be far from an undistorted one's. In PBEsol and LDA the polar cell would deform if it were wholly free. The polar phase's softest strain has a modulus of 4 GPa in r²SCAN+rVV10, 2 GPa in r²SCAN and 34 GPa in HSE06, so the constants d that involve it are uncertain.", "r²SCAN+rVV10": -6.15, "r²SCAN": -5.24, "HSE06": -2.92}], "agreement": {"margin": 0.05, "all methods": {"on_each_member's_sign": {"agree": 3, "disagree": 0}, "on_each_pair's_order": {"agree": 0, "disagree": 2, "too_close_to_tell": 1}}, "r²SCAN against r²SCAN+rVV10": {"on_each_member's_sign": {"agree": 3, "disagree": 0}, "on_each_pair's_order": {"agree": 2, "disagree": 0, "too_close_to_tell": 1}, "mean_difference": 0.43, "mean_absolute_difference_as_percent_of_the_mean_size": 10.1, "mean_absolute_difference_in_changes_between_members_as_percent_of_their_mean_size": 25.9}, "HSE06 against r²SCAN+rVV10": {"on_each_member's_sign": {"agree": 3, "disagree": 0}, "on_each_pair's_order": {"agree": 0, "disagree": 2, "too_close_to_tell": 1}, "mean_difference": 1.14, "mean_absolute_difference_as_percent_of_the_mean_size": 26.8, "mean_absolute_difference_in_changes_between_members_as_percent_of_their_mean_size": 109.8}, "PBEsol against r²SCAN+rVV10": {"on_each_member's_sign": {"agree": 2, "disagree": 0}, "on_each_pair's_order": {"agree": 0, "disagree": 0, "too_close_to_tell": 1}, "mean_difference": 0.045, "mean_absolute_difference_as_percent_of_the_mean_size": 1.4, "mean_absolute_difference_in_changes_between_members_as_percent_of_their_mean_size": null}, "LDA against r²SCAN+rVV10": {"on_each_member's_sign": {"agree": 2, "disagree": 0}, "on_each_pair's_order": {"agree": 0, "disagree": 0, "too_close_to_tell": 1}, "mean_difference": -0.27, "mean_absolute_difference_as_percent_of_the_mean_size": 8.2, "mean_absolute_difference_in_changes_between_members_as_percent_of_their_mean_size": null}}}, {"quantity": "the tetragonal phase's mean static permittivity", "methods_and_checks": ["DFT, for one domain at 0 K, from structures that the learned potential PET-MAD proposed. Each functional has its own relaxations. Against measurements, the static permittivity of stress-free cells in r²SCAN+rVV10 had errors of −31 to +145% (8 values) in HfO2 and its alloys and −11 to +27% (6 values) in ZrO2 and its alloys."], "members": [{"member": "Hf0.5Zr0.5O2", "note": "In r²SCAN+rVV10, r²SCAN, PBEsol and HSE06 the tetragonal cell has distorted with the cell's own period, and only 67 to 79% of the Hf and Zr that could have eight bonds keep them. That can halve its permittivity.", "r²SCAN+rVV10": 40.1, "r²SCAN": 41.3, "PBEsol": 40.7, "LDA": 34.6, "HSE06": 35.8}, {"member": "HfO2", "note": "In every method the tetragonal cell has distorted with the cell's own period, and only 47 to 63% of the Hf and Zr that could have eight bonds keep them. That can halve its permittivity. In r²SCAN+rVV10 the tetragonal cell would deform if it were wholly free, so its permittivity is only that of a held cell. The other methods weren't tested for that. The tetragonal phase's ions don't respond linearly to fields of ±1 MV/cm in r²SCAN+rVV10, so its linear values may hold only for much smaller ones.", "PBEsol": 66.9, "LDA": 33.0, "HSE06": 33.2}, {"member": "ZrO2", "r²SCAN+rVV10": 35.7, "r²SCAN": 39.5, "PBEsol": 37.7, "LDA": 33.2, "HSE06": 38.8}]}, {"quantity": "the monoclinic phase's mean static permittivity", "methods_and_checks": ["DFT, for one domain at 0 K, from structures that the learned potential PET-MAD proposed. Each functional has its own relaxations. Against measurements, the static permittivity of stress-free cells in r²SCAN+rVV10 had errors of −31 to +145% (8 values) in HfO2 and its alloys and −11 to +27% (6 values) in ZrO2 and its alloys."], "members": [{"member": "Hf0.5Zr0.5O2", "r²SCAN+rVV10": 20.2, "r²SCAN": 19.9, "PBEsol": 20.2, "LDA": 20.6, "HSE06": 19.0}, {"member": "HfO2", "r²SCAN+rVV10": 18.2, "r²SCAN": 18.6, "PBEsol": 19.0, "LDA": 18.1, "HSE06": 17.8}, {"member": "ZrO2", "note": "In r²SCAN+rVV10 the monoclinic cell lies 27% of the way from the pure phase to the tetragonal phase, so its permittivity can be far from an undistorted one's.", "r²SCAN+rVV10": 20.6, "r²SCAN": 20.8, "PBEsol": 21.1, "LDA": 20.3, "HSE06": 20.0}], "agreement": {"margin": 0.2, "all methods": {"on_each_member's_sign": {"agree": 3, "disagree": 0}, "on_each_pair's_order": {"agree": 2, "disagree": 1}}, "r²SCAN against r²SCAN+rVV10": {"on_each_member's_sign": {"agree": 3, "disagree": 0}, "on_each_pair's_order": {"agree": 3, "disagree": 0}, "mean_difference": 0.1, "mean_absolute_difference_as_percent_of_the_mean_size": 1.5, "mean_absolute_difference_in_changes_between_members_as_percent_of_their_mean_size": 29.2}, "PBEsol against r²SCAN+rVV10": {"on_each_member's_sign": {"agree": 3, "disagree": 0}, "on_each_pair's_order": {"agree": 3, "disagree": 0}, "mean_difference": 0.433, "mean_absolute_difference_as_percent_of_the_mean_size": 2.2, "mean_absolute_difference_in_changes_between_members_as_percent_of_their_mean_size": 33.3}, "LDA against r²SCAN+rVV10": {"on_each_member's_sign": {"agree": 3, "disagree": 0}, "on_each_pair's_order": {"agree": 2, "disagree": 1}, "mean_difference": 0.0, "mean_absolute_difference_as_percent_of_the_mean_size": 1.4, "mean_absolute_difference_in_changes_between_members_as_percent_of_their_mean_size": 29.2}, "HSE06 against r²SCAN+rVV10": {"on_each_member's_sign": {"agree": 3, "disagree": 0}, "on_each_pair's_order": {"agree": 3, "disagree": 0}, "mean_difference": -0.733, "mean_absolute_difference_as_percent_of_the_mean_size": 3.7, "mean_absolute_difference_in_changes_between_members_as_percent_of_their_mean_size": 33.3}}}]}